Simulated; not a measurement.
{"formula": "Ag4RhF7", "space_group": "F-43m", "property": "orbital make-up of the electronic states", "method": {"name": "r²SCAN, with Löwdin's projections of the states", "program": "our DFT code", "known_error": "In our tests on 61 crystals, our DFT code and VASP agreed within 0.05 eV on a centre and 1 point on a share nine times in ten, but another choice of orbitals often changes a share by 10 to 60% of itself, and typically moves a centre by 0.1 eV, or by 0.3 for an early metal's d and 0.7 for a metal's p."}, "notes": ["Our DFT code projects the states on free atoms' orbitals, made orthogonal by Löwdin's method, and our own script averages over energy, so counts and shares are approximate.", "A shell's centre is the mean energy of the middle 80% of its filled states, over all its element's atoms, and its marks are the means around their 10% and 90% points. Its count includes its share of the bonds, so a formally empty shell has one too.", "What a shell has below the lowest energy that is counted, as in the 2s bands of N, O and F, is left out, so its count can be short.", "Energies are from the valence-band top, and states are counted down to −12 eV. A shell may have gaps between its marks, so its centre is a mean and needn't be a level. Weight in a distant band can pull a mark far out, and the centre too.", "The shares of the highest filled and the lowest empty state are means over any states that are degenerate with them. Those within 0.3 eV can differ, since a flatter band nearby can outweigh that state.", "The remaining notes are on the crystal's structure and ground state.", "r²SCAN puts Cu's and Ag's filled d levels too high, so such a compound's gap is typically 1 to 2 eV too narrow, and can close."], "caution": "Some of these results are doubtful; see the notes after them.", "values": {"filled_shells": {"Ag 4d": {"electrons_per_atom": 9.9, "centre_eV": -2.07, "lower_mark_eV": -4.1, "upper_mark_eV": -1.2}, "Rh 4d": {"electrons_per_atom": 7.0, "centre_eV": -1.71, "lower_mark_eV": -6.3, "upper_mark_eV": 0.0}, "F 2p": {"electrons_per_atom": 5.7, "centre_eV": -4.45, "lower_mark_eV": -6.1, "upper_mark_eV": -1.7}}, "shares_within_0.3_eV_of_the_valence_band_top_percent": {"Rh 4d": 67, "F 2p": 24, "Ag 4d": 7, "the rest": 2}, "shares_within_0.3_eV_of_the_conduction_band_bottom_percent": {"Rh 4d": 20, "Ag 4d": 9, "F 2p": 6, "the rest": 65}, "shares_of_the_highest_filled_state_percent": {"Rh 4d": 65, "F 2p": 26, "Ag 4d": 8, "the rest": 1}, "shares_of_the_lowest_empty_state_percent": {"Rh 4d": 28, "Ag 4d": 8, "F 2p": 1, "the rest": 63}}, "structure": {"cell": {"a": 9.595}, "sites": [["Ag", "16e", 0.3894, 0.3894, 0.3894], ["Rh", "4a", 0, 0, 0], ["F", "4c", 0.25, 0.25, 0.25], ["F", "24f", 0.2072, 0, 0]], "relaxed_in": "r²SCAN", "starting_structure": "a calculated one, made by putting other elements into a structure from the Materials Project or the Crystallography Open Database and relaxing it with the learned potential PET-OMat"}, "ground_state": {"method": "r²SCAN", "program": "our DFT code", "energy_above_hull_meV_per_atom": 108, "magnetic_order": "none"}, "notes_on_the_results": {"notes": ["The rest of the states lies in shells that aren't named, such as most elements' outer s, or in no orbital, as between the atoms. At the conduction-band bottom it is so large that the named shells are a poor description. Most metals' empty p shells aren't projected on, so their neighbours' counts and shares take in part of that weight."]}, "run_times": {"this_property": ["Our DFT code, r²SCAN single point with density of states (12 atoms, 6×6×6 k-mesh, 10×10×10 k-mesh for the density of states): 15 s on 16 vCPUs (AMD EPYC)."]}}